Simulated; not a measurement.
{"formula": "KLi6TaO6", "space_group": "R-3m", "property": "large polarons", "method": {"name": "r²SCAN, by Fröhlich's model and Feynman's solution of it, from the band masses, the Born charges and the vibrations at Γ", "program": "dft", "known_error": "In our tests on six simple semiconductors and halides, the electrons' coupling lay within 20% of the value that follows from measurements in five (listed by Devreese, arXiv:cond-mat/0004497) and was half of it in CuCl (whose measured phonon we took from memory), and holes, edges of d or f bands and compounds of Pb, Bi or Po weren't tested."}, "notes": ["Spin–orbit coupling is left out. Where an edge is made of the levels of Ta, other than s levels, it can change that carrier's mass severalfold, and the other values change with the mass.", "Masses are in electron masses, at the polar phonons' energy from each band edge, and α is the Fröhlich coupling. The model leaves out short-range forces, which can trap a carrier whatever its α.", "Here k is in the reciprocal vectors of the cell that is given.", "The remaining notes are on the crystal's structure and ground state.", "In a wide-gap oxide of Ti, V, Nb, Ta, Mo or W, the gap in r²SCAN is typically 0 to 15% below the measured edge of absorption, by our tests."], "caution": "Some of these results are doubtful; see the notes after them.", "structure": {"cell": {"a": 8.191, "c": 7.188}, "sites": [["K", "3a", 0, 0, 0], ["Li", "18g", 0.3441, 0, 0.5], ["Ta", "3b", 0, 0, 0.5], ["O", "18h", 0.1187, 0.8813, 0.6531]], "relaxed_in": "r²SCAN", "starting_structure": "a calculated one from the Materials Project"}, "values": {"electron_frohlich_coupling": null, "electron_polaron_binding_meV": null, "electron_polaron_mass_m_e": null, "hole_frohlich_coupling": 4.46, "hole_polaron_binding_meV": 353, "hole_polaron_mass_m_e": 6.7, "mean_longitudinal_polar_phonon_meV": 75}, "ground_state": {"method": "r²SCAN", "program": "dft", "energy_above_hull_meV_per_atom": 0, "magnetic_order": "none"}, "notes_on_the_results": {"notes": ["ε∞ is 3.19 and ε₀ is 11.1, and 1/ε∞ − 1/ε₀, as a mean over directions, is 0.223. The longitudinal polar modes that screen most lie between 40 and 92 meV.", "Electrons, at the zone-boundary point k = (0.5, 0.5, 0): the conductivity mass is 2.8, and α uses ⟨√m⟩² = 3.6. Summed over the polar modes, α is 5.88, and with a mean phonon of 75 meV the length √(ħ/2mω) is 3.8 Å. The polaron is bound by 490 meV, and its mass is 37. With the band's anisotropy, the coupling is taken to add to the polaron's mass as α = 6.86 would in a round band. By direction and band, the masses run from about 2.0 to 12 or more, so one mass stands for them only roughly. The polaron's binding and mass are unsure, since so strongly coupled a carrier may well trap itself and hop, which a large polaron's model doesn't describe. None of these numbers for the electrons counts as a value, since in r²SCAN another valley at a point near k = (0, 0, 0.86), or a flat stretch of the band, lies within 0.05 eV of their edge, and the model leaves that out.", "Holes, at Γ: the conductivity mass is 1.9, and α uses ⟨√m⟩² = 2.0. Summed over the polar modes, α is 4.46, and with a mean phonon of 74 meV the length √(ħ/2mω) is 5.0 Å. The polaron is bound by 353 meV, and its mass is 6.7. So heavy a carrier, with so short a length, may really be a small polaron, which this model doesn't describe."]}, "run_times": {"this_property": ["r²SCAN DFPT Γ-point phonons, permittivity and Born charges with their ground state (14 atoms, 80 k-points, further k-points of its own for the field's response): 14 s on 16 vCPUs (AMD EPYC).", "r²SCAN single point with band energies, 4 runs (14 atoms, 80 k-points): from 5 s (bands at 7 k-points) to 10 s (bands at 105 k-points) on 4 vCPUs (AMD EPYC), summing to 29 s.", "Together these used 5.7 vCPU-minutes."]}}